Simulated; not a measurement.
{"formula": "GdPuO4", "space_group": "I4_1/amd", "property": "orbital make-up of the electronic states", "method": {"name": "r²SCAN+U (U = 1 eV on Pu), with Löwdin's projections of the states", "program": "dft", "known_error": "We haven't tested it with a U on an f shell, and without a U another choice of orbitals often changes a share by 10 to 60% of itself, and typically moves a centre by 0.1 eV, or by 0.3 for an early metal's d and 0.7 for a metal's p."}, "notes": ["The DFT code projects the states on free atoms' orbitals, made orthogonal by Löwdin's method, and our own script averages over energy, so counts and shares are approximate.", "A shell's centre is the mean energy of the middle 80% of its filled states, over all its element's atoms, and its marks are the means around their 10% and 90% points. Its count includes its share of the bonds, so a formally empty shell has one too.", "What a shell has below the lowest energy that is counted, as in the 2s bands of N, O and F, is left out, so its count can be short.", "r²SCAN puts Gd's filled 4f states about 3 eV too high, and its empty ones too low.", "Energies are from the valence-band top, and states are counted down to −12 eV. A shell may have gaps between its marks, so its centre is a mean and needn't be a level. Weight in a distant band can pull a mark far out, and the centre too.", "The U lowers the filled states of the shell that it acts on and raises the empty ones, so these figures depend on its size.", "In reality the 5f states of Pu are much changed by spin–orbit coupling and by correlation, which are left out, so their figures are only a rough guide.", "The shares of the highest filled and the lowest empty state are means over any states that are degenerate with them. Those within 0.3 eV can differ, since a flatter band nearby can outweigh that state.", "The rest of the states lies in shells that aren't named, such as most elements' outer s, or in no orbital, as between the atoms. Most metals' empty p shells aren't projected on, so their neighbours' counts and shares take in part of that weight.", "The d shells of Gd and Pu are wide enough to take in part of the neighbours' states, so their weight in the filled states can be too high.", "These states are calculated without spin–orbit coupling, which would split Gd 4f.", "The remaining notes are on the crystal's structure and ground state.", "r²SCAN+U can choose the wrong magnetic order, or give one to a crystal that really has none."], "caution": "The crystal's structure or ground state is in some doubt; see the notes after the results.", "structure": {"origin_choice": 2, "cell": {"a": 5.376, "c": 10.642}, "sites": [["Gd", "4a", 0, 0.75, 0.125], ["Pu", "4b", 0, 0.25, 0.375], ["O", "16f", 0.2663, 0, 0]], "relaxed_in": "r²SCAN+U (U = 1 eV on Pu)", "starting_structure": "a guess, made by putting other elements into another crystal's structure, and relaxing or resizing it with learned potentials"}, "values": {"filled_shells": {"Gd 5d": {"electrons_per_atom": 1.1, "centre_eV": -3.24, "lower_mark_eV": -4.5, "upper_mark_eV": -1.4}, "Gd 4f": {"electrons_per_atom": 7.1, "centre_eV": -2.49, "lower_mark_eV": -3.0, "upper_mark_eV": -1.8}, "Pu 6d": {"electrons_per_atom": 1.4, "centre_eV": -3.85, "lower_mark_eV": -4.7, "upper_mark_eV": -2.1}, "Pu 5f": {"electrons_per_atom": 4.6, "centre_eV": -1.94, "lower_mark_eV": -3.7, "upper_mark_eV": -0.9}, "O 2p": {"electrons_per_atom": 4.7, "centre_eV": -2.61, "lower_mark_eV": -4.3, "upper_mark_eV": -1.0}}, "shares_within_0.3_eV_of_the_valence_band_top_percent": {"O 2p": 81, "Gd 4f": 15, "Pu 5f": 1, "Gd 5d": 1, "Pu 6d": 1, "the rest": 1}, "shares_within_0.3_eV_of_the_conduction_band_bottom_percent": {"Pu 5f": 86, "O 2p": 9, "Gd 5d": 1, "Pu 6d": 1, "the rest": 2}, "shares_of_the_highest_filled_state_percent": {"O 2p": 86, "Gd 4f": 13, "the rest": 1}, "shares_of_the_lowest_empty_state_percent": {"Pu 5f": 96, "Pu 6d": 1, "Gd 5d": 1, "the rest": 3}, "other_spins_edge_below_the_valence_band_top_eV": 0.75, "other_spins_edge_above_the_conduction_band_bottom_eV": 1.49, "top_and_bottom_have_opposite_spins": false}, "ground_state": {"method": "r²SCAN+U", "program": "dft", "energy_above_hull_meV_per_atom": 5, "magnetic_order": "ferromagnetic"}, "notes_on_the_results": {"notes": ["The remaining notes are on the crystal's structure and ground state.", "The ground state's moments on plutonium are the spins alone, without the orbital moments that spin–orbit coupling brings. The real moments on plutonium, and their order, may be quite different, or they may vanish.", "The gap depends on the magnetic order: on the k-points of the final runs in r²SCAN+U, an order with opposed spins at +7.0 meV per Gd or Pu atom has a gap about 0.4 eV wider than the given order's.", "The electrons with a U may settle in several states, and this is the lowest that a search found in this cell."]}, "run_times": {"this_property": ["r²SCAN+U single point with density of states (12 atoms, 6×6×6 k-mesh, 12×12×12 k-mesh for the density of states, spin-polarised): 46 s on 16 vCPUs (Intel Xeon)."]}}